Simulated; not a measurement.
{"material": "amorphous SiO₂/largely crystalline HfO₂ with an oxide layer of Sr, at 3.6×10¹⁴ cations/cm²", "family": "thinner and thicker dipole layers between amorphous silica and largely crystalline hafnia", "design": {"dopant": "Sr", "codopant": null, "share": 50, "cations": 4}, "added_cations_1e14_per_cm2": {"Sr": 3.63}, "method": "Learned potentials made this structure. NEP89 quenched the two films, and PET-MAD relaxed them, and then, with every mass set to 25 u, melted the middle of the stack at 5000 K, held it at 3200 K for 4.5 ps, cooled it to 1400 K in 9 ps and then to 100 K, and relaxed it. r²SCAN at 500 eV (PAW, Γ point, dipole correction) then relaxed it for up to 12 steps, towards 0.12 eV/Å. Atoms tagged 0 stayed where the potentials put them, and those tagged 2 moved as one body. The undoped stacks' and crystalline oxides' values were calculated beforehand in the DFT code, with the same PAW files. A threshold shift is the vacuum step of a blank, which is the same stack with a layer of HfO₂, less this stack's. The blank's layer has as many cations as this one. What HSE06 adds to the blank is taken from a blank with eight. No cell was tested for whether bonds still join the silica to the hafnia.", "check_against_measurements": "At this dose the method failed its check. With La, Al and Y, mean shifts from the blank were 0.165 V off, where predicting no shift gives 0.166, though the three came out in the measured order. From the stack with no layer, which wasn't the check's zero, they were 0.05 V off. The measured values were interpolated or scaled from other doses, and the other elements and quantities are unchecked at this one. Measured with Sr alone, in other stacks: the most negative of five caps of unknown dose (Kirsch et al., Applied Physics Letters, 2008), whose shifts were 0.25 to 0.6 V in size (Sivasubramani et al., VLSI Symposium 2007).", "limits": "There is no silicon channel, gate metal or fixed charge, and the layer was put at the interface by hand. The potentials have no explicit long-range electrostatics. PET-MAD's energies favour large dipoles more than r²SCAN's do, so it probably exaggerates differences between layers. The slab's free faces can set its gap. The melt's height is fixed by an assumed volume for each oxide, which the added thickness mostly repeats.", "note": "This is one small glass. Its step scatters from glass to glass by 0.6 to 1.2 V, depending on the layer, so only the mean of many is a prediction. A state's shares are as the DFT code divides it among the atoms, and another division would give other shares.", "zero_of_the_shifts": "The blank only adds HfO₂ to HfO₂, which should shift nothing, yet its vacuum step lies 0.21 ± 0.05 V from that of the stack with no layer, for an unknown cause. So the zero of these shifts is unsure by about that much, and those from the blank were mostly more negative than the measured ones.", "threshold_shift_of_all_cells_V": {"mean": -0.639, "standard_error": 0.076, "cells": 128, "mean_from_the_stack_with_no_layer": -0.425}, "r2SCAN": {"vacuum_step_hafnia_less_silica_eV": 0.662, "slab_gap_eV": 3.173, "highest_filled_state_shares": {"O": 0.94, "Si": 0.0, "Hf": 0.05, "Sr": 0.01}, "lowest_empty_state_shares": {"O": 0.65, "Si": 0.33, "Hf": 0.0, "Sr": 0.02}, "threshold_shift_V": -2.654, "largest_force_left_eV_per_angstrom": 0.081, "dopants": {"Sr": {"effective_coordination_number": 4.86, "oxygen_bond_angstrom": 2.478, "share_of_its_oxygens_on_Si": 0.37, "share_of_its_oxygens_on_Hf": 0.89}}, "Si_O_Si_bridges": 44, "oxygens_on_one_Si": 8, "O_O_bonds": 0}, "structure_from_the_learned_potentials": {"cell_angstrom": [10.5, 10.5, 28.0], "elements": "O O O Si O Si O Si O O O Si Si O Si O Si O O Si O O O Si Si O O O Si Si O Si O Si O Si O Si O Si O O Si O Si O O O O Si O O O O O O O O O O Si O Si O Si O O O O O Si O Hf Hf O Hf O O O O O O Hf O Hf Hf O Hf O Hf O O O O O Hf Hf Hf O O Hf O Hf O O O O Hf Hf O O O Hf O O O Hf O O Hf O O O Hf O O O O O O Hf O Hf O O O Hf O O Hf O O Hf O Sr O Sr Sr O O Sr O", "tags": "11101001101000111110100100000011100101010110010010110101001111001000111022211212212212111122111211121212112121212212112221222121211121221212122111111111", "positions_angstrom": [[2.505, 5.836, 10.049], [3.535, 1.619, 11.784], [4.831, 0.306, 9.98], [3.048, 6.274, 8.574], [5.773, 5.702, 9.867], [3.704, 4.766, 6.109], [3.866, 1.414, 7.62], [3.586, 0.192, 10.999], [0.793, 8.724, 12.467], [5.513, 8.206, 5.495], [3.954, 3.878, 18.354], [8.765, 9.824, 6.427], [5.03, 0.634, 8.436], [2.208, 0.648, 5.671], [0.893, 7.443, 13.499], [4.06, 9.526, 12.0], [5.616, 7.138, 9.155], [8.64, 8.652, 11.691], [8.503, 1.499, 9.983], [8.962, 6.721, 6.618], [5.926, 8.192, 13.077], [8.94, 5.704, 7.898], [10.147, 10.12, 5.583], [2.736, 5.819, 11.655], [7.987, 1.631, 8.414], [7.657, 6.452, 5.648], [0.04, 3.918, 9.055], [5.44, 9.821, 7.545], [5.764, 9.775, 5.938], [8.961, 4.293, 8.695], [1.866, 7.524, 14.781], [4.898, 8.126, 11.855], [0.606, 1.398, 9.096], [3.611, 1.467, 6.019], [2.461, 5.691, 5.506], [2.993, 6.719, 15.692], [8.666, 0.412, 7.617], [9.241, 1.786, 11.422], [1.766, 6.825, 7.753], [0.995, 10.334, 9.192], [6.324, 6.992, 7.692], [7.9, 4.274, 9.945], [3.644, 3.099, 11.065], [6.371, 1.542, 8.487], [6.106, 6.777, 6.086], [9.796, 0.392, 12.04], [8.414, 3.063, 7.765], [5.112, 5.533, 5.683], [2.337, 10.297, 10.106], [1.471, 6.856, 6.144], [5.844, 8.144, 10.469], [10.475, 9.399, 9.997], [4.819, 0.511, 5.343], [3.197, 4.299, 12.07], [8.879, 8.308, 7.023], [5.163, 3.315, 10.506], [3.632, 4.993, 7.73], [3.628, 3.132, 5.697], [3.914, 6.879, 11.95], [0.069, 2.736, 11.306], [10.058, 9.337, 11.572], [6.719, 4.656, 12.192], [1.202, 9.896, 6.089], [1.726, 8.403, 5.61], [6.4, 4.427, 10.659], [1.096, 9.805, 7.694], [4.09, 7.516, 8.773], [7.354, 10.024, 5.61], [8.053, 2.207, 12.417], [2.445, 3.045, 9.952], [0.852, 2.796, 9.857], [10.402, 6.494, 5.877], [4.099, 9.394, 22.223], [9.355, 9.389, 22.235], [5.245, 0.641, 22.657], [4.774, 9.766, 18.722], [8.187, 2.245, 15.405], [0.319, 2.389, 20.839], [0.388, 5.452, 16.237], [5.571, 5.893, 20.838], [5.241, 4.143, 22.652], [3.951, 8.024, 18.666], [4.095, 5.89, 22.223], [8.101, 2.389, 20.652], [7.014, 0.839, 16.434], [1.436, 0.641, 21.121], [9.125, 6.935, 17.585], [9.102, 2.973, 17.304], [1.183, 0.816, 18.958], [0.539, 5.825, 18.236], [0.322, 9.39, 20.84], [8.097, 5.892, 20.652], [3.812, 0.995, 18.386], [1.459, 4.151, 18.989], [9.375, 4.509, 18.631], [1.431, 7.639, 21.117], [7.607, 5.706, 18.35], [5.263, 2.446, 18.772], [5.874, 9.615, 16.986], [2.805, 0.645, 22.596], [4.552, 4.039, 16.109], [10.498, 7.635, 22.65], [4.354, 6.153, 18.692], [5.241, 7.641, 22.654], [2.712, 6.259, 17.257], [6.46, 7.258, 19.027], [8.059, 0.641, 22.614], [9.109, 6.139, 15.637], [4.096, 2.39, 22.225], [8.566, 1.025, 17.64], [2.844, 5.887, 20.634], [6.798, 10.309, 14.676], [1.432, 4.139, 21.118], [2.85, 9.402, 20.636], [8.006, 4.64, 16.532], [5.576, 9.394, 20.844], [2.083, 2.393, 18.112], [3.322, 5.288, 14.974], [2.802, 4.142, 22.592], [9.353, 2.386, 22.235], [0.316, 5.888, 20.835], [6.619, 4.026, 19.072], [8.056, 7.641, 22.609], [6.687, 4.141, 21.134], [10.498, 4.138, 22.653], [2.976, 2.79, 16.219], [2.849, 2.388, 20.634], [5.831, 2.364, 16.862], [2.802, 7.643, 22.586], [0.43, 2.648, 16.826], [5.986, 8.498, 15.235], [8.909, 4.811, 14.032], [9.35, 5.887, 22.234], [7.419, 7.232, 15.203], [8.055, 4.14, 22.608], [8.105, 9.398, 20.653], [7.501, 3.466, 13.949], [0.002, 0.638, 22.656], [0.951, 7.572, 19.038], [6.691, 0.642, 21.138], [6.307, 0.639, 19.073], [5.575, 2.391, 20.845], [6.686, 7.642, 21.135], [4.224, 7.754, 15.564], [9.92, 9.53, 18.619], [5.662, 3.628, 14.544], [1.342, 3.782, 14.783], [7.031, 10.369, 12.282], [9.919, 7.218, 14.045], [5.511, 5.603, 17.17], [7.92, 6.69, 12.69], [1.433, 6.172, 12.548]]}, "structure_after_r2SCAN": {"cell_angstrom": [10.5, 10.5, 28.0], "elements": "O O O Si O Si O Si O O O Si Si O Si O Si O O Si O O O Si Si O O O Si Si O Si O Si O Si O Si O Si O O Si O Si O O O O Si O O O O O O O O O O Si O Si O Si O O O O O Si O Hf Hf O Hf O O O O O O Hf O Hf Hf O Hf O Hf O O O O O Hf Hf Hf O O Hf O Hf O O O O Hf Hf O O O Hf O O O Hf O O Hf O O O Hf O O O O O O Hf O Hf O O O Hf O O Hf O O Hf O Sr O Sr Sr O O Sr O", "tags": "11101001101000111110100100000011100101010110010010110101001111001000111022211212212212111122111211121212112121212212112221222121211121221212122111111111", "positions_angstrom": [[2.518, 5.808, 10.026], [3.502, 1.578, 11.77], [4.813, 0.287, 9.962], [3.048, 6.274, 8.574], [5.719, 5.632, 9.804], [3.704, 4.766, 6.109], [3.866, 1.414, 7.62], [3.587, 0.146, 10.999], [0.836, 8.751, 12.419], [5.513, 8.206, 5.495], [3.889, 3.682, 18.029], [8.765, 9.824, 6.427], [5.03, 0.634, 8.436], [2.208, 0.648, 5.671], [0.903, 7.432, 13.404], [4.085, 9.47, 11.972], [5.609, 7.095, 9.152], [8.657, 8.704, 11.699], [8.531, 1.532, 9.969], [8.962, 6.721, 6.618], [5.996, 8.123, 13.011], [8.94, 5.704, 7.898], [10.147, 10.12, 5.583], [2.762, 5.789, 11.631], [7.987, 1.631, 8.414], [7.657, 6.452, 5.648], [0.04, 3.918, 9.055], [5.44, 9.821, 7.545], [5.764, 9.775, 5.938], [8.961, 4.293, 8.695], [1.832, 7.44, 14.711], [4.94, 8.078, 11.829], [0.625, 1.396, 9.084], [3.611, 1.467, 6.019], [2.461, 5.691, 5.506], [2.963, 6.51, 15.5], [8.666, 0.412, 7.617], [9.254, 1.812, 11.422], [1.766, 6.825, 7.753], [0.998, 10.332, 9.196], [6.324, 6.992, 7.692], [7.894, 4.304, 9.934], [3.647, 3.055, 11.049], [6.371, 1.542, 8.487], [6.106, 6.777, 6.086], [9.871, 0.428, 12.018], [8.414, 3.063, 7.765], [5.112, 5.533, 5.683], [2.339, 10.248, 10.098], [1.471, 6.856, 6.144], [5.884, 8.085, 10.44], [10.455, 9.401, 9.968], [4.819, 0.511, 5.343], [3.173, 4.257, 12.032], [8.879, 8.308, 7.023], [5.163, 3.261, 10.495], [3.632, 4.993, 7.73], [3.628, 3.132, 5.697], [3.954, 6.829, 11.917], [0.1, 2.749, 11.302], [10.079, 9.367, 11.558], [6.679, 4.659, 12.176], [1.202, 9.896, 6.089], [1.726, 8.403, 5.61], [6.378, 4.401, 10.658], [1.096, 9.805, 7.694], [4.09, 7.516, 8.773], [7.354, 10.024, 5.61], [8.091, 2.221, 12.432], [2.464, 3.018, 9.912], [0.866, 2.795, 9.849], [10.402, 6.494, 5.877], [4.109, 9.173, 21.919], [9.366, 9.168, 21.931], [5.255, 0.42, 22.353], [4.629, 9.533, 18.556], [8.113, 1.926, 15.262], [0.329, 2.168, 20.534], [0.454, 5.206, 15.979], [5.581, 5.672, 20.534], [5.252, 3.923, 22.348], [3.92, 7.764, 18.417], [4.105, 5.67, 21.918], [8.111, 2.168, 20.348], [6.927, 0.53, 16.472], [1.446, 0.42, 20.816], [9.143, 6.669, 17.31], [9.094, 2.667, 17.03], [1.169, 0.581, 18.655], [0.519, 5.593, 17.981], [0.332, 9.17, 20.536], [8.107, 5.672, 20.347], [3.744, 0.787, 18.095], [1.407, 3.894, 18.69], [9.302, 4.266, 18.272], [1.441, 7.419, 20.812], [7.547, 5.454, 17.969], [5.16, 2.253, 18.515], [5.767, 9.298, 16.876], [2.815, 0.425, 22.292], [4.471, 3.813, 15.832], [10.508, 7.415, 22.346], [4.38, 5.906, 18.445], [5.251, 7.421, 22.349], [2.712, 6.023, 17.046], [6.451, 6.986, 18.713], [8.07, 0.421, 22.309], [9.22, 5.94, 15.357], [4.106, 2.17, 21.921], [8.6, 0.75, 17.487], [2.854, 5.667, 20.329], [6.882, 9.991, 14.732], [1.443, 3.918, 20.814], [2.86, 9.181, 20.331], [8.0, 4.357, 16.078], [5.586, 9.173, 20.539], [2.039, 2.158, 17.792], [3.231, 5.1, 14.724], [2.812, 3.922, 22.287], [9.363, 2.166, 21.931], [0.326, 5.667, 20.531], [6.554, 3.828, 18.77], [8.066, 7.421, 22.304], [6.697, 3.921, 20.83], [10.508, 3.917, 22.348], [2.93, 2.544, 15.9], [2.859, 2.168, 20.33], [5.784, 2.153, 16.63], [2.812, 7.422, 22.281], [0.395, 2.36, 16.502], [6.019, 8.184, 15.166], [9.111, 4.667, 13.737], [9.361, 5.666, 21.93], [7.429, 6.894, 15.007], [8.065, 3.92, 22.304], [8.115, 9.178, 20.348], [7.55, 3.432, 14.067], [0.013, 0.417, 22.351], [0.961, 7.347, 18.745], [6.701, 0.422, 20.833], [6.248, 0.444, 18.736], [5.586, 2.17, 20.54], [6.696, 7.421, 20.831], [4.223, 7.494, 15.318], [9.987, 9.272, 18.286], [5.616, 3.414, 14.303], [1.275, 3.534, 14.46], [7.104, 10.383, 12.48], [9.91, 7.226, 13.904], [5.515, 5.372, 16.863], [7.998, 6.612, 12.488], [1.423, 6.184, 12.433]]}, "run_times": ["melt and quench of 2 cells with the learned potential PET-MAD, 64 runs (152 atoms): 2,214 to 6,472 s each on 4 vCPUs (AMD EPYC, Intel Xeon).", "r²SCAN relaxation, 128 runs (152 atoms): 79 to 532 s each on 16 vCPUs (AMD EPYC, Intel Xeon).", "HSE06 single point, 4 runs (152 atoms): 392 to 471 s each on 16 vCPUs (AMD EPYC)."]}